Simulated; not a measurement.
{"step": "Si–H + H′₂ → Si–H′ + HH′", "site": "a dangling bond on Si, backed by two Si and one Ge (a centre of the Pb family)", "place": "0.9 Å into the Si₀.₇₅Ge₀.₂₅ from interface 1, strained Si₀.₇₅Ge₀.₂₅(001) under SiO₂", "stack": "SiO₂ on strained Si₀.₇₅Ge₀.₂₅(001)", "series": ["a molecule that takes the H off one passivated site (at H106, a dangling bond on Si, backed by two Si and one Ge (a centre of the Pb family)) in a stack of SiO₂ on strained Si₀.₇₅Ge₀.₂₅(001), by the molecule", "the step X–H + H′₂ → X–H′ + HH′ (X is the site's own atom), at the dangling bonds in a stack of SiO₂ on strained Si₀.₇₅Ge₀.₂₅(001)", "X–H + H′₂ → X–H′ + HH′ (X is the site's own atom), at the dangling bond that H106 leaves in a stack of SiO₂ on Si(001) (model 3), and in stacks of the same bonding, by the channel's share of Ge"], "model": "The clean cell has 208 atoms and is 10.9 × 10.9 Å in the plane. It repeats 18 Å of Si₀.₇₅Ge₀.₂₅ and 12 Å of amorphous SiO₂, with no vacuum. In the plane the Si₀.₇₅Ge₀.₂₅ has r²SCAN's lattice constant of Si (a = 5.444 Å). The alloy is ordered, but its atoms that bond to the film's anions are all Si, and so are those that bear H. Its band edges are those of a 16-atom cell of another order, which in r²SCAN lay within 0.06 eV (about 10% of the gap) of the mean of six random 64-atom ones. The film is one small, fully bonded network of about 2.2 g/cm³, which stands in for the glass. The channel's atoms with one, two and three bonds to O number 2, 5 and 2 at interface 1, and 2, 5 and 0 at interface 2. The cell has the bonds of a model of SiO₂ on Si(001). That is one of 48 networks that were annealed by switching bonds under a model of springs, with six H atoms on chosen sorts of site. The learned potential PET-MAD relaxed the lowest, and r²SCAN chose among eight for a low energy, a clean gap, a small field in the channel and a usual density. The cell was aged until 47 anneals and pushes with PET-MAD proposed nothing that r²SCAN put 0.01 eV lower. r²SCAN then relaxed its atoms and its period. A real interface has many local structures, and this is only one. The disorder of so small a cell leaves a built-in field of about 0.5 V/nm in the film, in HSE06, which shifts its levels with depth. The alloy's order has two planes of pure Si and two of half Ge in turn, which a trend with depth will follow. The three planes beside interface 2 have no Ge.", "method": "Plane-wave PAW DFT in our DFT code, with waves that fade out about a cutoff of 510 eV and end at 561, the one k-point (¼, ¼, ¼) and 0.01 eV of Gaussian smearing. A model of springs sketched routes for this step, with its possible partners and the sides from which they meet. A learned potential followed those, and proposed 2 routes. The meta-GGA r²SCAN took a single point at each one's top, and relaxed the ends of each, with all atoms free in a fixed lattice. It ran a climbing-image nudged elastic band of five inner images on 1 of them. The screened hybrid HSE06 then relaxed that route's ends and band again. The values in the double range-separated hybrid HISS are single points on HSE06's structures. The values in r²SCAN+rVV10 and the GGA RPBE are single points on r²SCAN's structures. The periodic images of each stage's fitted dipole are removed by this study's own model of layered dielectrics. Every functional's start, top and end were solved with a search for lower electronic states. This is one step at one site of one model, and another mechanism can be lower. The energies have no vibrations, tunnelling or temperature.", "known_errors": "Against 10 measured activation energies of H₂'s reaction with dangling bonds and of the H's loss, with zero-point terms, HSE06 was 0.35 eV off on average (16% of their size). That missed our marks, but beat predicting no change between like cases. The others' mean misses were: HISS 0.36 eV (17%), r²SCAN 0.39 eV (18%). At the Si and Ge of a channel, its barriers counted from H₂ in the gas were on average 0.33 eV too low (21%), and its energies to free an H atom 0.48 eV too high (18%). Some of the measured barriers count from H₂ dissolved in the oxide, which could move that first error by 0.1 eV (6%) either way. Those are all in Si, SiGe, SiC or SiO₂, and no other material's, passivant's or step's energy was checked. In 162 cases drawn at random, a wider search from another seed found a top over 0.1 eV lower in r²SCAN for 11, by up to 1.05 eV (65% of its barrier). In 124 cases, VASP's r²SCAN barrier on the same structures differed by 0.01 eV on average (0.9%).", "conventions": "The reaction energy is the end's less the start's. Each is this route's own local minimum, with the reactants or the products side by side, and their lowest form can lie well under it. Atoms keep their numbers in the clean stack, but for added ones and the site's own H, which follow those, and z runs across the layers. Each near atom is given in one periodic image, so a bond may cross the cell's edge. An IAO charge is an atom's charge in our DFT code's intrinsic atomic orbitals.", "bonds_in_HSE06": {"broken": ["Si100–H209", "H210–H211"], "formed": ["Si100–H210", "H209–H211"]}, "barrier_eV": {"HSE06": 2.52, "HISS": 2.71, "r²SCAN": 2.5, "r²SCAN+rVV10": 2.49, "RPBE": 2.41}, "reverse_barrier_eV": {"HSE06": 2.42, "HISS": 2.61, "r²SCAN": 2.4, "r²SCAN+rVV10": 2.4, "RPBE": 2.27}, "reaction_energy_eV": {"HSE06": 0.1, "HISS": 0.1, "r²SCAN": 0.1, "r²SCAN+rVV10": 0.09, "RPBE": 0.13}, "eV over the neutral passivated site alone and H₂ in the gas": {"start": {"HSE06": 0.14, "HISS": 0.11, "r²SCAN": 0.08, "r²SCAN+rVV10": -0.02, "RPBE": 0.36}, "top": {"HSE06": 2.67, "HISS": 2.82, "r²SCAN": 2.57, "r²SCAN+rVV10": 2.47, "RPBE": 2.76}, "end": {"HSE06": 0.25, "HISS": 0.21, "r²SCAN": 0.17, "r²SCAN+rVV10": 0.07, "RPBE": 0.49}}, "agreement_of_the_functionals": {"spread_of_the_barrier": "0.30 eV, or 12% of HSE06's barrier", "all_give_the_reaction_energy_one_sign": true}, "paths": {"HSE06": {"distance_along_it_angstrom": [0.0, 1.1, 2.85, 4.47, 6.21, 7.56, 8.68], "uncorrected_energy_eV": [0.0, 0.01, 0.22, 2.52, 0.43, 0.12, 0.1], "lengths_angstrom": {"Si100–H209": [1.48, 1.48, 1.48, 1.7, 2.95, 3.41, 3.0], "Si100–H210": [3.26, 3.12, 2.8, 1.69, 1.49, 1.48, 1.48], "H209–H211": [2.62, 2.41, 2.03, 1.01, 0.74, 0.74, 0.74], "H210–H211": [0.74, 0.74, 0.74, 1.12, 1.82, 2.25, 2.43]}}, "r²SCAN": {"distance_along_it_angstrom": [0.0, 1.09, 2.99, 4.58, 5.87, 7.02, 8.13], "uncorrected_energy_eV": [0.0, 0.0, 0.24, 2.5, 0.73, 0.24, 0.1], "lengths_angstrom": {"Si100–H209": [1.48, 1.49, 1.48, 1.7, 2.73, 3.12, 3.02], "Si100–H210": [3.27, 3.1, 2.85, 1.7, 1.5, 1.48, 1.49], "H209–H211": [2.64, 2.48, 2.0, 1.02, 0.74, 0.74, 0.74], "H210–H211": [0.74, 0.74, 0.74, 1.12, 1.79, 2.03, 2.45]}}}, "hydrogen's_vibrations_in_r²SCAN": {"moving_atoms_with_all_others_held": ["H209", "H210", "H211"], "harmonic_modes_per_cm": {"start": [198, 319, 335, 418, 459, 603, 647, 2173, 4409], "top": ["1627i", 306, 436, 547, 1135, 1152, 1528, 1899, 1973], "end": [255, 346, 379, 429, 461, 579, 670, 2170, 4417]}, "zero_point_energy_to_add_eV": {"barrier": {"H": -0.036, "D": -0.026}, "reverse_barrier": {"H": -0.045, "D": -0.032}, "reaction_energy": {"H": 0.009, "D": 0.006}}}, "rates": {"about": "Estimates as (kT/h) exp(−barrier/kT), with any zero-point term above, and with no entropy or tunnelling. They are for atoms that already lie as at that end, so the supply of a reactant isn't in them. A barrier under 0.15 eV has none, nor has a path with no top between its ends, or an end that is held or that lies over a dip. The isotope ratio is from the harmonic partition functions of the modes above. An error of 0.1 eV is a factor of 18 at 125 °C, and of 6 at 400 °C.", "forward at 125 °C": {"log10_per_second": {"HSE06": -18.5, "HISS": -20.9, "r²SCAN": -18.3, "r²SCAN+rVV10": -18.1, "RPBE": -17.1}, "spread_in_decades": 3.8, "rate_over_that_with_D_for_every_moving_H": 2.5}, "forward at 400 °C": {"log10_per_second": {"HSE06": -5.5, "HISS": -6.9, "r²SCAN": -5.3, "r²SCAN+rVV10": -5.2, "RPBE": -4.6}, "spread_in_decades": 2.3, "rate_over_that_with_D_for_every_moving_H": 2.2}, "reverse at 125 °C": {"log10_per_second": {"HSE06": -17.1, "HISS": -19.5, "r²SCAN": -16.9, "r²SCAN+rVV10": -16.9, "RPBE": -15.2}, "spread_in_decades": 4.3, "rate_over_that_with_D_for_every_moving_H": 2.6}, "reverse at 400 °C": {"log10_per_second": {"HSE06": -4.6, "HISS": -6.1, "r²SCAN": -4.5, "r²SCAN+rVV10": -4.5, "RPBE": -3.5}, "spread_in_decades": 2.6, "rate_over_that_with_D_for_every_moving_H": 2.2}}, "electrons_in_HSE06": {"gap of Si₀.₇₅Ge₀.₂₅, eV": 0.91, "start": {"iao_charges": {"H209": -0.06, "H210": 0.02, "H211": -0.01, "Si100": 0.06}}, "top": {"iao_charges": {"H209": -0.1, "H210": -0.17, "H211": 0.18, "Si100": 0.27}}, "end": {"iao_charges": {"H209": -0.02, "H210": -0.06, "H211": 0.02, "Si100": 0.06}}}, "ends_in_HSE06": {"start": [{"atom": "H209", "bonds_angstrom": {"Si100": 1.483}}, {"atom": "H210", "bonds_angstrom": {"H211": 0.743}}, {"atom": "H211", "bonds_angstrom": {"H210": 0.743}}, {"atom": "Si100", "bonds_angstrom": {"H209": 1.483, "Si105": 2.31, "Si92": 2.32, "Ge93": 2.391}, "bond_angles_degrees": [100.5, 106.2, 110.4, 111.9, 112.7, 114.5]}], "end": [{"atom": "H209", "bonds_angstrom": {"H211": 0.741}}, {"atom": "H210", "bonds_angstrom": {"Si100": 1.483}}, {"atom": "H211", "bonds_angstrom": {"H209": 0.741}}, {"atom": "Si100", "bonds_angstrom": {"H210": 1.483, "Si105": 2.306, "Si92": 2.31, "Ge93": 2.406}, "bond_angles_degrees": [99.5, 107.8, 110.0, 111.0, 112.6, 115.8]}]}, "near_atoms_in_HSE06_angstrom": {"start": {"H211": [-0.21, -1.38, 1.7], "H209": [0.21, 0.08, -0.44], "H210": [-0.15, -0.67, 1.92], "Si100": [1.14, -0.89, -1.07], "O107": [-1.79, 1.26, -1.8], "O197": [-2.55, 1.65, 0.66], "O108": [-0.54, 3.01, -0.7], "Si105": [2.5, -1.92, 0.49], "Si97": [-2.05, 2.4, -0.69], "Si92": [-0.03, -2.35, -2.44], "O174": [3.08, -0.62, 1.33], "Ge93": [2.76, 0.41, -2.26], "O192": [-2.19, 0.33, 2.86], "O172": [1.77, 1.18, 2.9], "O190": [-1.75, -3.29, 0.29], "O200": [1.95, -2.96, 1.64], "Si135": [2.78, -0.07, 2.83], "Si90": [0.17, 3.35, -2.19], "Si131": [-3.11, -2.82, 1.02], "O204": [-2.71, -2.32, 2.5], "O206": [2.12, -1.3, 3.67], "Si134": [-2.84, -1.03, 3.46], "O157": [0.39, 3.37, 3.11], "O171": [3.96, 2.41, 0.28], "Si117": [1.75, -2.82, 3.25], "Si127": [1.85, 2.74, 3.33], "Si101": [4.46, 1.55, -1.01], "O183": [0.23, -3.23, 3.6], "O203": [2.17, 4.37, 0.2], "O188": [2.98, 3.48, 2.45], "Si123": [3.47, 3.79, 0.96], "Si98": [1.36, 4.99, -1.06]}, "top, those over 0.1 Å from the start": {"H211": [0.0, 0.0, 0.0], "H209": [0.72, 0.65, -0.29], "H210": [-0.41, -1.04, 0.01], "Si100": [0.99, -0.91, -0.92]}, "end, those over 0.1 Å from the start": {"H211": [1.01, 2.02, 0.43], "H209": [1.57, 1.55, 0.55], "H210": [0.08, -0.07, -0.41], "O172": [1.8, 1.15, 3.03]}}, "run_times": ["r²SCAN relaxation in our DFT code (208 atoms): 37 s on 16 vCPUs (AMD EPYC).", "r²SCAN single point with a search for lower states in our DFT code, 4 runs (208 to 210 atoms): 97 to 254 s each on 16 vCPUs (AMD EPYC, AMD EPYC 9755, Intel Xeon).", "sketches of the reaction's routes from a model of springs: 6 s on 2 vCPUs (AMD EPYC).", "searches for saddles and their ends with a learned potential, and not DFT (210 atoms): 11 s on one shared H100.", "r²SCAN single point in our DFT code, 2 runs (210 atoms): 45 to 87 s each on 16 vCPUs (Intel Xeon 6975P-C, Intel Xeon Platinum 8259CL).", "r²SCAN relaxation of a reaction's end in our DFT code, 4 runs (210 atoms): 93 to 173 s each on 16 vCPUs (AMD EPYC, Intel Xeon).", "r²SCAN elastic band in our DFT code (210 atoms): 676 s on 16 vCPUs (AMD EPYC).", "HSE06 relaxation in our DFT code (208 atoms): 221 s on 16 vCPUs (AMD EPYC).", "HSE06 single point with a search for lower states in our DFT code, 3 runs (208 to 210 atoms): 29 to 34 s each on one H100.", "HSE06 relaxation of a reaction's end in our DFT code, 2 runs (210 atoms): 311 to 630 s each on 16 vCPUs (Intel Xeon).", "HSE06 elastic band in our DFT code (210 atoms): 2,856 s on 32 vCPUs (AMD EPYC 9755).", "HSE06 single point with a search for lower states in our DFT code (210 atoms): 533 s on 32 vCPUs (AMD EPYC).", "HISS single point with a search for lower states in our DFT code, 2 runs (210 atoms): 44 to 45 s each on one H100.", "HISS single point with a search for lower states in our DFT code (208 atoms): 58 s on one H200.", "HISS single point with a search for lower states in our DFT code (210 atoms): 568 s on 32 vCPUs (AMD EPYC).", "RPBE single point with a search for lower states in our DFT code, 4 runs (208 to 210 atoms): 51 to 215 s each on 16 vCPUs (AMD EPYC, Intel Xeon).", "r²SCAN+rVV10 single point with a search for lower states in our DFT code, 4 runs (208 to 210 atoms): 75 to 289 s each on 16 vCPUs (AMD EPYC, AMD EPYC 9R45, Intel Xeon).", "r²SCAN displacements of hydrogen in our DFT code, 3 runs (210 atoms): 655 to 2,901 s each on 16 vCPUs (Intel Xeon)."]}